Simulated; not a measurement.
{"title": "Selective deposition: MoO₂Cl₂ [dichlorodioxomolybdenum] on a layer of the inhibitor pyridine on bare Ru(0001)", "layer": {"each_molecule_binds_by": "pyridine → C₅H₄N* + ½ H₂", "molecules_in_the_full_cell": 8, "molecules_per_nm2": 5.1, "note": "The layer is taken as given here, whether or not it would form and last at a process's temperature."}, "notation": "A star marks what is bound to the surface, and an inhibitor's group is written as its formula in square brackets.", "series": [{"series": "Selective deposition: MoO₂Cl₂ [dichlorodioxomolybdenum] on a layer of pyridine on each surface", "what_changes": "the surface"}, {"series": "Selective deposition: each precursor on a layer of pyridine on bare Ru(0001)", "what_changes": "the precursor"}, {"series": "Selective deposition: MoO₂Cl₂ [dichlorodioxomolybdenum] on a layer of each inhibitor on bare Ru(0001)", "what_changes": "the inhibitor"}], "method": {"slab": "The slab was cut from the bulk crystal, with 4 atomic layers. The lowest 2 are held at the bulk's places. Its pattern was then repeated in a wider cell. Learned potentials proposed the layer's packing. For this record DFT relaxed all but the 50 held atoms of the slab's 180 (Ru₁₀₀C₄₀H₃₂N₈), in a periodic cell of 13.49 by 13.49 Å at 120° (1.57 nm²) that is 30 Å high. Those atoms and that height are the full layer's.", "dft": "Plane-wave PAW DFT, with a cutoff of 540 eV (around which the plane waves fade out), a 2×2 mesh of k-points shifted from Γ by 0.5 and 0.5 of a step, Gaussian smearing of 0.2 eV and a dipole correction. Each gas is one molecule in a box, at the same cutoff. Structures were converged on r²SCAN+rVV10's own forces, to 0.05 eV/Å, or at worst 0.1, unless a doubt says otherwise, by our optimiser, in which a learned potential only chooses the next point. Each energy is then a single point with a search for lower electronic states, magnetic ones included. The values in optB88-vdW and rev-vdW-DF2 are such single points on r²SCAN+rVV10's structures, and not those methods' own minima or saddles.", "search": "The structures were proposed by the potential PET-MAD (PET-MAD-S 1.6, learned from r²SCAN without spin), with D3(BJ) added. For binding, the whole precursor was dropped on the layer from up to 30 starts, and the lowest were briefly annealed with the layer. A reaction's own start counts as bound too, unless the potential's way in to it has a hump that would hinder it. A lower start behind such a hump is noted, or listed as a reaction if it binds by over 1.8 eV. Each search's energies count from the lowest, in DFT, of a few forms of the layer alone, among them any lower one that it had itself made. These reactions were searched, unless a note says otherwise: the sort that is fastest on the clean face and up to two others, at the roomiest places that the layer leaves, and the likeliest of a few sorts of attack on the inhibitor. For each, the precursor was lowered into the layer from up to 30 starts, held with its bonds half made, and annealed. The lowest structures were climbed to saddles, or scanned along those bonds. Where the top was low, the precursor was also drawn back out by stages, to look for a higher point on its way in. DFT then converged the best path's top and its products, but didn't follow the path between them. A saddle has a negative curvature in DFT along the reacting bonds, and may have soft unstable motions besides. Where none was reached, the top is a structure that springs held, without the springs' energy, which can lie above or below the true saddle. Where the way in has a top too, the values are for the one whose free energy at 500 K is estimated to be higher, and each rate takes whichever is higher by its own method and temperature. A second learned potential also annealed some of the best structures, and its structure is used where DFT found that clearly lower. A lower pose or path, or another reaction altogether, may exist.", "states": "All of these are r²SCAN+rVV10's, unless a key names another method. An atom's number is its place in the cell, and a bonded neighbour is any atom within about 1.3 times the sum of the covalent radii, which at a saddle can be a mere contact. Energies count from the surface before the step, with any arriving gas far away. Atoms' moments are Hirshfeld's. The dipole is the whole cell's, and is positive where its positive end is on top. The room above a site is the mean distance to the inhibitors' nearest heavy atom from points 1.5, 3 and 4.5 Å above it, each counted up to 6 Å. Positions are those of the precursor and the atoms that hold it, with the vacuum along +z.", "rates": "Rates are by transition-state theory, from each named method's energies on r²SCAN+rVV10's structures, with a value for each temperature. The spread is the range of the methods' logarithms. rev-vdW-DF2 and optB88-vdW are close kin, so their agreement shows little. Gases are ideal, with their translation, rigid rotation, symmetry number and spin. Vibrations from the clean face are r²SCAN+rVV10's harmonic ones for the same sort of state without the inhibitor, so they leave out any entropy that crowding takes. Estimated vibrations come from a rule of ours, which turns a gas's rigid motions into soft vibrations and is fitted to calculated ones, so their prefactors are only typical ones. On 919 calculated states, most of them outside that fit, it misses the free energy's thermal part by 12% on average (about 13-fold in a rate at 280 °C), and by far more with bulky ligands, so it's shifted to match a like calculated state where there is one. Every site is taken to cover 0.2 nm², to match the calculated one, to ignore its neighbours and to trap each molecule that strikes it while it's empty. Desorption follows from that by detailed balance. “At once” marks a constant over kT/h, about 10¹³ s⁻¹, where this theory fails and no spread is given. A reaction's rate is how fast an unreacted site is converted for good, if that were its only reaction. A product can fall back until its by-product leaves, or until a further step uses it up, which is assumed to take a second. Only the time that a site spends unreacted is counted, so a rate can exceed that step's. The rate includes the wait for a molecule, so it can't exceed the collisions, and methods that all reach that limit may still differ on the barrier. Tunnelling, other conformers and a weakly bound molecule's free gliding are left out, so the spread isn't the whole error. These are single steps on an ideal face, and not rates of growth."}, "known_errors": ["A second check judged r²SCAN+rVV10's mean errors by pass marks that we fixed beforehand. Its measurements are mostly of small molecules, and its desorptions mostly of weakly bound ones, near 200 K. The 55 free-energy barriers to desorption from metals were 22% off, mostly too high, which passes, but is no better than guessing one value for all (rev-vdW-DF2 was 30% off, mostly too low, and misses). Without Au and Ag r²SCAN+rVV10's error is 32%, which would miss. The 31 on bare oxides and graphite were 18% off, which passes (rev-vdW-DF2 was 29% off, and misses). The 20 prefactors of desorption were 1.5 decades off, mostly too high, which only just passes, but is no better than guessing one value for all. The 16 free-energy barriers to a first reaction on metals were 26% off, mostly too low, which misses (rev-vdW-DF2 was 26% off, mostly too low, and misses). The 14 free-energy barriers to a layer's decomposition on metals were 51% off, mostly too high, which misses, and is no better than guessing one value for all (rev-vdW-DF2 was 50% off, and misses). The worst was four times too high, in a perfect layer that left its fragments no free site, and 3 more layers gave no value. The 10 chances that a precursor reacts at a collision were 4.2 decades off, too high in 8, which misses, and is no better than guessing one value for all (rev-vdW-DF2 was 4.0 decades off, too high in 8, and misses). About half of those references are our estimates from the dose that saturates a face, whereas the calculation is for its best site. The 12 chances that H₂ or CH₄ reacts at a collision with a metal were 1.6 decades off, too high in 12, which passes (rev-vdW-DF2 was 1.0 decades off, too high in 10, and passes). The 43 full layers' densities were 27% off, which misses. On metals the outcome was right for 42 of 43 molecules that react on heating, and 18 of 27 that leave whole, which misses. Another 5 of its slowest cases hadn't ended. No rate was checked for a precursor of Mo, Ru or Hf, on a native oxide, or for any precursor on a layer.", "The layer is one packing in a small periodic cell, on an ideal slab, and a missing molecule repeats in every cell. A real layer has a range of gaps, and boundaries and dirt, and can spread aside to make room. A co-reactant can also change it, as by hydrolysing a silane's remaining ligands. So these numbers don't say whether a real film grows. No barrier in a layer has been checked against a measurement.", "Forty cases on layers were searched again, from another seed and with twice the effort. In r²SCAN+rVV10, 76 bound states moved by 0.06 eV on average (5% of the binding), and three were lower by 0.2 to 0.9 eV. 126 reactions' tops moved by 0.15 eV (13% of their mean distance from the gas's level): 12 were lower by 0.2 to 1.3 eV, and 14 higher by 0.2 to 1.0. Both searches share their potentials and their rules for sites, and can miss the same path.", "Outside the rates, energies are electronic ones, extrapolated to no smearing, with no zero-point, thermal or entropy terms and no spin–orbit coupling. They hold for this slab and coverage, and the slab's size wasn't varied for this case.", "These are calculated steps on ideal slabs, and no forecast of whether or where a film grows, even where the methods agree. A rule that we built on such steps called 22 of 50 published cases of selective deposition rightly (44%), where always saying “no selectivity” gets 25."], "on_the_full_layer": {"the_layer_alone": {"room_above_the_roomiest_site_Å": 2.3, "work_function_eV": 2.64, "dipole_e_Å": 2.17}, "binding": {"doubts": ["Some of these results are doubtful; see the notes after them."], "value": {"quantity": "adsorption energy of the whole precursor, which is negative where it binds", "eV": {"r²SCAN+rVV10": -0.92, "optB88-vdW": -0.96, "rev-vdW-DF2": -0.8}, "agreement": "The slab's 3 methods with dispersion agree on the sign, and span 0.16 eV, or 17% of r²SCAN+rVV10's value."}, "held_by": "the charge that it has traded with the surface, with no bond or hydrogen bond, going by distances", "shortest_distances_Å": {"its Mo to an inhibitor's H": 3.04}, "height_of_its_Mo_above_the_undisturbed_layer's_highest_heavy_atom_Å": 2.9, "bader_charge_of_the_bound_molecule_e": -0.63, "notes_on_the_results": {"doubts": ["The bound precursor is partly or wholly an ion, with no bond to the face or the layer. Such ions repel, so this binding holds only for about one to a cell, and doesn't show that they would fill the sites. No hybrid checked that transfer of charge, which semilocal functionals tend to overstate."]}}, "reactions": [{"sort": "scission of its Mo–Cl bond", "equation": "MoO₂Cl₂ → MoO₂Cl* + Cl*", "outcome": "DFT converged a saddle, which in the learned potential leads from the whole precursor to the products.", "doubts": ["Some of these results are doubtful; see the notes after them."], "values": [{"quantity": "energy of the saddle, from the layer and the gas apart", "eV": {"r²SCAN+rVV10": 0.6, "optB88-vdW": 0.75, "rev-vdW-DF2": 0.87}, "agreement": "The slab's 3 methods with dispersion agree on the sign, and span 0.27 eV, or 45% of r²SCAN+rVV10's value."}, {"quantity": "barrier, from the bound precursor to the saddle", "eV": {"r²SCAN+rVV10": 1.52, "optB88-vdW": 1.71, "rev-vdW-DF2": 1.67}, "agreement": "The slab's 3 methods with dispersion span 0.19 eV, or 12% of r²SCAN+rVV10's value."}, {"quantity": "reaction energy with all the products on the surface, from the layer and the gas apart", "eV": {"r²SCAN+rVV10": -0.08, "optB88-vdW": 0.1, "rev-vdW-DF2": 0.15}, "agreement": "The slab's 3 methods with dispersion disagree on the sign, and span 0.23 eV, about a value near zero."}], "states": [{"state": "the reaction's top", "energy_eV": 0.6, "lengths_Å": {"Mo181–Cl184": 2.52, "Cl184–Ru76": 2.8}, "height_of_its_Mo_above_the_undisturbed_layer's_highest_heavy_atom_Å": 0.5, "bonded_neighbours_Å": {"Ru76": "9 Ru at 2.55 to 2.74, Cl184 2.80", "Mo181": "O183 1.70, O182 1.70, Cl185 2.35, Cl184 2.52", "Cl184": "Mo181 2.52, Ru85 2.75, Ru76 2.80"}, "bader_charges_e": {"Ru76": 0.1, "Mo181": 2.25, "Cl184": -0.61}, "moments_muB": {"cell": 0.45, "Ru76": -0.01, "Mo181": 0.46, "Cl184": 0.02}, "work_function_eV": 3.62, "dipole_e_Å": 1.31}, {"state": "the products on the surface", "energy_eV": -0.08, "lengths_Å": {"Mo181–Cl184": 3.76, "Cl184–Ru76": 2.42}, "height_of_its_Mo_above_the_undisturbed_layer's_highest_heavy_atom_Å": 0.7, "bader_charges_e": {"Ru76": 0.15, "Mo181": 2.23, "Cl184": -0.45}, "work_function_eV": 4.01, "dipole_e_Å": 0.98}], "notes_on_the_results": {"doubts": ["The search moved inhibitors by up to 1.6 Å across the face, and the energies include that. No barrier to those moves was calculated, so the layer may block more than this shows."]}}, {"sort": "scission of its Mo–O bond", "equation": "MoO₂Cl₂ → MoOCl₂* + O*"}, {"sort": "an attack at the N that anchors the inhibitor, with a ligand going to the face's Ru", "equation": "[C₅H₄N]* + MoO₂Cl₂ → Cl* + [C₅H₄N]MoO₂Cl*", "outcome": "Its products didn't keep their bonds as DFT relaxed them."}], "rates": {"celsius": [250, 400, 550], "gas_pressure_Pa": 10, "log10_collisions_with_a_site_per_second": [4.2, 4.2, 4.1], "the_whole_molecule": {"vibrations": "estimated", "entropy_of_adsorption_J_per_mol_K_at_400_C_and_1_bar": -163, "desorption": {"log10_prefactor_per_second_at_400_C": 16.4, "arrhenius_activation_energy_eV_at_400_C": {"r²SCAN+rVV10": 0.77, "rev-vdW-DF2": 0.65, "optB88-vdW": 0.82}, "log10_rate_constant_per_second": {"r²SCAN+rVV10": [9.0, 10.7, 11.7], "rev-vdW-DF2": [10.1, 11.5, 12.4], "optB88-vdW": [8.5, 10.3, 11.4], "spread": [1.6, 1.2, 1.0]}}, "log10_share_of_sites_taken_if_it_did_not_react": {"r²SCAN+rVV10": [-4.8, -6.5, -7.6], "rev-vdW-DF2": [-5.9, -7.4, -8.3], "optB88-vdW": [-4.3, -6.1, -7.3], "spread": [1.6, 1.3, 1.0]}}, "reactions": [{"equation": "MoO₂Cl₂ → MoO₂Cl* + Cl*", "vibrations": "from the clean face and estimated", "over_its_transition_state_from_the_bound_molecule": {"log10_prefactor_per_second_at_400_C": 12.3, "arrhenius_activation_energy_eV_at_400_C": {"r²SCAN+rVV10": 1.56, "rev-vdW-DF2": 1.71, "optB88-vdW": 1.75}, "log10_rate_constant_per_second": {"r²SCAN+rVV10": [-2.7, 0.6, 2.7], "rev-vdW-DF2": [-4.2, -0.6, 1.8], "optB88-vdW": [-4.6, -0.8, 1.5], "spread": [1.9, 1.4, 1.2]}}, "log10_reverse_rate_constant_per_second": {"r²SCAN+rVV10": [6.1, 7.6, 8.7], "rev-vdW-DF2": [5.7, 7.4, 8.5], "optB88-vdW": [6.5, 8.0, 8.9], "spread": [0.8, 0.6, 0.4]}, "log10_rate_of_first_reaching_its_product_per_site_per_second": {"r²SCAN+rVV10": [-7.5, -5.9, -4.9], "rev-vdW-DF2": [-10.1, -8.0, -6.5], "optB88-vdW": [-8.9, -7.0, -5.7], "spread": [2.6, 2.1, 1.6]}, "log10_rate_per_site_per_second_if_it_were_the_only_reaction": {"r²SCAN+rVV10": [-13.6, -13.6, -13.5], "rev-vdW-DF2": [-15.9, -15.4, -15.0], "optB88-vdW": [-15.4, -15.0, -14.7], "spread": [2.3, 1.8, 1.5]}}, {"equation": "MoO₂Cl₂ → MoOCl₂* + O*"}]}}, "run_times": ["annealing of the layer with the learned potential PET-MAD and D3(BJ), 2 runs (170 to 180 atoms): 344 to 862 s each on 16 vCPUs (Intel Xeon).", "search for the precursor's poses on the layer with the learned potential PET-MAD and D3(BJ), 2 runs (175 to 185 atoms): 541 to 1,058 s each on 16 vCPUs (AMD EPYC, Intel Xeon).", "search for the precursor's reaction in the layer with the learned potential PET-MAD and D3(BJ), 6 runs (175 to 185 atoms): 2,448 to 4,439 s each on 16 vCPUs (AMD EPYC, Intel Xeon).", "r²SCAN+rVV10 relaxation of a molecule in the DFT code, with the learned potential PET-MAD choosing the steps (5 atoms): 22 s on 8 vCPUs (AMD EPYC).", "r²SCAN+rVV10 single point of a molecule in the DFT code, with a search for lower electronic states (5 atoms): 33 s on 8 vCPUs (AMD EPYC).", "r²SCAN+rVV10 relaxation, with the learned potential PET-MAD choosing the steps, 17 runs (170 to 185 atoms): 88 to 1,386 s each on 16 vCPUs (AMD EPYC, Intel Xeon).", "anneals by molecular dynamics, and relaxations with a learned potential, and not DFT, 12 runs (175 to 185 atoms): 81 to 211 s each on one shared H100.", "a run of the DFT code that needed more memory, 8 runs (175 to 185 atoms): 732 to 3,405 s each on 16 vCPUs (AMD EPYC, Intel Xeon).", "r²SCAN+rVV10 single point, with a search for lower electronic states, 12 runs (175 to 185 atoms): 812 to 3,786 s each on 32 vCPUs (AMD EPYC, Intel Xeon).", "r²SCAN+rVV10 relaxation, with the learned potential PET-MAD choosing the steps, 2 runs (175 to 185 atoms): 1,252 to 1,633 s each on 32 vCPUs (AMD EPYC, Intel Xeon).", "r²SCAN+rVV10 single point, with a search for lower electronic states, 8 runs (170 to 185 atoms): 2,042 to 6,851 s each on 16 vCPUs (AMD EPYC, Intel Xeon).", "r²SCAN+rVV10 search for a saddle in the DFT code, with the learned potential PET-MAD choosing the steps, 8 runs (175 to 185 atoms): 836 to 3,033 s each on 16 vCPUs (AMD EPYC, Intel Xeon).", "r²SCAN+rVV10 search for a saddle in the DFT code, with the learned potential PET-MAD choosing the steps (185 atoms): 1,482 s on 32 vCPUs (AMD EPYC).", "r²SCAN+rVV10 held relaxation, with the learned potential PET-MAD choosing the steps, 2 runs (175 to 185 atoms): 478 to 824 s each on 16 vCPUs (AMD EPYC, Intel Xeon).", "rev-vdW-DF2 single point, with a search for lower electronic states, 11 runs (170 to 185 atoms): 969 to 1,725 s each on 16 vCPUs (AMD EPYC, Intel Xeon).", "optB88-vdW single point, with a search for lower electronic states, 11 runs (170 to 185 atoms): 1,006 to 1,702 s each on 16 vCPUs (AMD EPYC, Intel Xeon).", "rev-vdW-DF2 single point of a molecule in the DFT code, with a search for lower electronic states (5 atoms): 16 s on 8 vCPUs (AMD EPYC).", "optB88-vdW single point of a molecule in the DFT code, with a search for lower electronic states (5 atoms): 15 s on 8 vCPUs (AMD EPYC).", "rev-vdW-DF2 single point, with a search for lower electronic states, 5 runs (175 to 185 atoms): 373 to 1,040 s each on 32 vCPUs (AMD EPYC, Intel Xeon).", "optB88-vdW single point, with a search for lower electronic states, 5 runs (175 to 185 atoms): 471 to 1,457 s each on 32 vCPUs (AMD EPYC, Intel Xeon).", "r²SCAN+rVV10 held relaxation, with the learned potential PET-MAD choosing the steps (175 atoms): 1,249 s on 32 vCPUs (AMD EPYC)."]}